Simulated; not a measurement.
{"formula": "C5H8BrCuF2NO2", "space_group": "P2_1/m", "property": "effective masses", "method": {"name": "r²SCAN+rVV10 without spin–orbit coupling or phonons, as the bare bands' conductivity masses, averaged over each edge's carriers at 300 K", "program": "The DFT code and BoltzTraP2 26.3.1"}, "notes": ["A carrier's mass is the harmonic mean over directions.", "The distance to the next band is the least at one k-point, among the states within 0.1 eV of the edge.", "The moments are held in their order, which a real crystal may have lost at 300 K. Another order, even of nearly the same energy, can halve or double a heavy mass.", "Values are capped at 50 mₑ. A heavier mass is only rough, and the interpolation's noise can make it far too light.", "Coordinates of k are in the reciprocal axes of the conventional cell.", "The remaining notes are on the crystal's structure and ground state.", "r²SCAN binds monovalent Cu in oxides too weakly against divalent Cu and the metal, by about 0.1 eV for each Cu atom in our test against measurement. So it makes Cu₂O unstable against CuO and Cu, though the real one is stable. r²SCAN binds monovalent Cu in halides too weakly against divalent Cu and the metal, by 0.3 to 0.5 eV for each Cu atom in our tests against measurement. So it makes the real CuCl, CuBr and CuI unstable, and halides with less Cu too stable.", "Without a U, the gap in r²SCAN+rVV10 of a compound with moments on an open d shell can be several times too narrow.", "r²SCAN+rVV10 can choose the wrong magnetic order, or give one to a crystal that really has none."], "caution": "Some of these results are doubtful; see the notes after them.", "values": {"electron_mass_mₑ": "over 50", "electron_masses_by_direction_mₑ": {"along b": "over 50", "at 6° from c": "over 50", "at 6° from the normal to the bc plane": "over 50"}, "electron_density_of_states_mass_mₑ": 22, "effective_density_of_conduction_states_at_300_K_per_cm3": 2.7e+21, "conduction_bottom_at": "zone-boundary point k = (0.5, 0, 0)", "distance_to_the_next_conduction_band_of_its_spin_eV": 1.24, "hole_mass_mₑ": 40, "hole_masses_by_direction_mₑ": {"at 3° from the normal to the ab plane": 18, "at 3° from a": "over 50", "along b": "over 50"}, "hole_density_of_states_mass_mₑ": 22, "effective_density_of_valence_states_at_300_K_per_cm3": 2.5e+21, "valence_top_at": "zone-boundary point k = (0.5, 0.5, 0)", "distance_to_the_next_valence_band_of_its_spin_eV": 0.0}, "structure": {"cell": {"a": 7.688, "b": 6.59, "c": 8.457, "beta": 105.67}, "sites": [["N", "2e", 0.136, 0.25, 0.1556], ["H", "2e", 0.308, 0.25, 0.8305], ["H", "2e", 0.3979, 0.25, 0.1391], ["H", "2e", 0.8659, 0.25, 0.1515], ["H", "2e", 0.984, 0.25, 0.6809], ["H", "4f", 0.1749, 0.569, 0.5784], ["H", "4f", 0.3791, 0.5688, 0.5775], ["Cu", "2e", 0.2196, 0.25, 0.4017], ["C", "2e", 0.0259, 0.25, 0.8141], ["C", "2e", 0.2076, 0.25, 0.8983], ["C", "2e", 0.258, 0.25, 0.0681], ["C", "2e", 0.9015, 0.25, 0.9062], ["C", "2e", 0.9594, 0.25, 0.0762], ["O", "4f", 0.2765, 0.0204, 0.5772], ["Br", "2e", 0.6523, 0.25, 0.7992], ["F", "2e", 0.4649, 0.25, 0.403], ["F", "2e", 0.9783, 0.25, 0.4185]], "relaxed_in": "r²SCAN+rVV10", "starting_structure": "a measured one from the Crystallography Open Database"}, "ground_state": {"method": "r²SCAN+rVV10", "program": "dft", "energy_above_hull_meV_per_atom": 209, "magnetic_order": "antiferromagnetic"}, "notes_on_the_results": {"notes": ["Electrons, whose edge lies at the zone-boundary point k = (0.5, 0, 0): 100 mₑ along b, 220 at 6° from c and 660 at 6° from the normal to the bc plane, with a harmonic mean of 190. Their density-of-states mass, with all bands and valleys, is 22.4 mₑ. At the edge's own wavevector, the next band of its spin lies 1.33 eV higher. Among the states within 0.1 eV of the edge, that vertical distance falls to about 1.24 eV.", "Holes, whose edge lies at the zone-boundary point k = (0.5, 0.5, 0): 17.5 mₑ at 3° from the normal to the ab plane, 78 at 3° from a and 190 along b, with a harmonic mean of 39.9. Their density-of-states mass, with all bands and valleys, is 21.7 mₑ. At the edge's own wavevector, the next band of its spin lies 0.03 eV lower. Among the states within 0.1 eV of the edge, that vertical distance falls to zero.", "HSE06 puts the valence top at zone-boundary point k = (0.5, 0, 0), so the holes' masses may differ from these.", "The gap of these bands, 2.00 eV, is well under HSE06's, 4.00, but HSE06 can overstate the gaps of such compounds, so either may be the nearer."], "on_the_method": {"known_error": "We have no test on magnets or on crystals of molecules or on bands as narrow as its electrons' and holes', whose masses depend strongly on the functional, and whose real carriers often hop as small polarons."}}, "run_times": {"this_property": ["r²SCAN+rVV10 single point with band energies, 4 runs (40 atoms, 100 k-points, spin-polarised): from 54 s (bands at 48 k-points) to 2.5 min (bands at 320 k-points) on 16 vCPUs (AMD EPYC), summing to 7.3 min.", "BoltzTraP2, band interpolation and Boltzmann transport (40 atoms, 10 bands, 171 irreducible k-points): 5 s on 4 vCPUs (AMD EPYC).", "Together these used 2.0 vCPU-hours."]}}